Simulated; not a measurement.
{"formula": "SbI3", "space_group": "R-3", "property": "an insulator's optical gap, which is its quasiparticle gap less the exciton's binding", "method": {"name": "G₀W₀ with the Wannier–Mott model, starting from the crystal as relaxed in r²SCAN+rVV10", "program": "dft", "as_run": ["Optical gap by G₀W₀, with the Wannier–Mott model in place of the Bethe–Salpeter equation, in the DFT code, from r²SCAN's states on its structure from r²SCAN+rVV10. Spin–orbit coupling, phonons and the ions' screening are left out."], "by_quantity": ["optical gap: G₀W₀ and the Wannier–Mott model, for the lowest exciton, which may be dark or indirect; with the binding by the Wannier–Mott model"], "in_general": "The lowest singlet exciton's binding energy is taken off G₀W₀'s gap from r²SCAN, which copper can make 1 eV too low. Spin–orbit coupling, phonons and the ions' screening are left out. The result missed 45 measured optical gaps above 3 eV by 0.4 eV on average, against HSE06's 0.8. It was 0.3 eV too high in d⁰ and f⁰ oxides under 5 eV, probably partly because our basis is incomplete, and averaged 0.3 too low above 5 eV. The DFT code calculates the quasiparticle levels and solves the equation. Our own scripts extrapolate both in k-points and basis, subtract the binding from the gap, and use the Wannier–Mott formula for an exciton that is too wide.", "caveats": ["No parameter was fitted to measurement, but r²SCAN is G₀W₀'s usual start here because it came nearest to measured gaps in tests, which may have included this crystal."]}, "notes": ["Optical gap by G₀W₀, with the Wannier–Mott model in place of the Bethe–Salpeter equation, in the DFT code, from r²SCAN's states on its structure from r²SCAN+rVV10. Spin–orbit coupling, phonons and the ions' screening are left out."], "caution": "Some of these results are doubtful; see the notes after them.", "values": {"optical_gap_by_G₀W₀_and_the_Wannier–Mott_model_in_eV": "2.83 (with the binding by the Wannier–Mott model)", "energy_of_the_lowest_direct_exciton_by_G₀W₀_and_the_Wannier–Mott_model_in_eV": 2.83, "excess_of_the_least_direct_gap_over_the_band_gap_by_G₀W₀_before_the_exciton_in_eV": 0, "binding_energy_of_the_exciton_that_the_optical_gap_counts_in_eV": "0.17 (by the Wannier–Mott model)", "band_gap_by_G₀W₀_before_the_exciton_in_eV": 3.0, "is_found_to_have_a_dark_or_weak_lowest_exciton_with_no_bright_line_within_0.4_eV_(counted_as_no_if_its_brightness_isn't_calculated)": false}, "structure": {"cell": {"a": 7.423, "c": 20.701}, "sites": [["Sb", "6c", 0, 0, 0.1683], ["I", "18f", 0.0057, 0.3366, 0.919]], "relaxed_in": "r²SCAN+rVV10", "starting_structure": "a measured one from the Crystallography Open Database"}, "notes_on_the_results": {"notes": ["Band gap by G₀W₀: 3.00 eV, direct, at the zone-boundary point k = (0, 0, 1.5). Other k-points, in another valley or along a flat band, lie so near an edge in energy that whether the gap is direct is too close to tell. Taken at face value, the valence band is 0.04 eV lower at a point near k = (0.14, 0.14, 0.75) than at the zone-boundary point k = (0, 0, 1.5), and the conduction band is about as high at a point near k = (0.16, 0.15, 0.24) as at the zone-boundary point k = (0, 0, 1.5). In r²SCAN+rVV10 the conduction-band bottom is at a point near k = (0.16, 0.15, 0.24), where G₀W₀'s band is too near its own bottom to tell which is lower. Here k is in the reciprocal axes of the conventional cell.", "The exciton is too wide for the equation's k-meshes, so its binding there isn't settled. The Wannier–Mott model stands in, with r²SCAN's masses and an electronic permittivity of 6.79 by perturbation theory. It gives a binding energy of 0.17 eV. These bands suit that model poorly, so the value is rough. The exciton's brightness isn't calculated.", "Optical gap: 2.83 eV, with a numerical error of about 0.10 eV.", "Spin–orbit coupling narrows r²SCAN's gap by 0.42 eV, which isn't included."], "on_the_method": {"caveats": ["The exciton is too wide for the equation's k-meshes, so its binding there isn't settled. The Wannier–Mott model stands in, with r²SCAN's masses and an electronic permittivity of 6.79 by perturbation theory. It gives a binding energy of 0.17 eV. These bands suit that model poorly, so the value is rough."], "uncertainty_of_the_calculation": {"optical gap": "0.1 eV"}}}, "run_times": {"this_calculation": ["G₀W₀@r²SCAN quasiparticle energies with their ground state, 3 runs (8 atoms): from 48 s (4 k-points, 814 bands, 100 eV screening cutoff) to 3.5 min (2×2×2 k-mesh, 814 bands, 100 eV screening cutoff) on 4 vCPUs (AMD EPYC), summing to 6.3 min.", "G₀W₀@r²SCAN quasiparticle energies with their ground state, 2 runs (8 atoms): 2.2 min (16 k-points, 814 bands, 100 eV screening cutoff) and 2.5 min (4 k-points, 1,657 bands, 165 eV screening cutoff) on 16 vCPUs.", "G₀W₀@r²SCAN quasiparticle energies with their ground state (8 atoms, 4 k-points, 3,206 bands, 260 eV screening cutoff): 4.9 min on 60 vCPUs (AMD EPYC).", "r²SCAN+rVV10 single point with band energies (8 atoms, 3×3×3 k-mesh, bands at 2 k-points): 12 s on 4 vCPUs (AMD EPYC).", "r²SCAN single point, 2 runs (8 atoms): 3 s (3×3×3 k-mesh) and 8 s (5×5×5 k-mesh) on 4 vCPUs (AMD EPYC).", "r²SCAN single point with band energies, 7 runs (8 atoms): from 4 s (3×3×3 k-mesh, bands at 4 k-points) to 20 s (5×5×5 k-mesh, bands at 53 k-points) on 4 vCPUs (AMD EPYC), summing to 75 s.", "r²SCAN DFPT permittivity and Born charges with their ground state (8 atoms, 81 k-points, 200-point k-mesh for the field's response in a reduced basis): 3.0 min on 16 vCPUs (AMD EPYC).", "BSE@r²SCAN singlet and triplet excitons with their ground state and RPA screening, 4 runs (8 atoms, 11 valence and 6 conduction bands, 264 empty bands in the screening, 50 eV screening cutoff): from 14 s (16 k-points) to 2.0 min (4×4×4 k-mesh) on 16 vCPUs, summing to 3.0 min.", "r²SCAN+SOC single point with band energies (8 atoms, 3×3×3 k-mesh, with a search for the band edges over many further k-points): 2.9 min on 16 vCPUs (AMD EPYC).", "Together these used 9.0 vCPU-hours."]}}